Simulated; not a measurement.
{"material": "amorphous Hf₀.₈Pr₀.₂O₁.₆₃N₀.₁₈ on AlGaAs₂", "family": "amorphous insulators on silicon, germanium and other cubic channels", "design": {"channel": "AlGaAs2", "host": "Hf", "guest": "Pr", "share": 0.2, "nitrogen": 0.1}, "what": "one cell of amorphous Hf₀.₈Pr₀.₂O₁.₆₃N₀.₁₈", "formula": "Hf28Pr7N7O56", "method": "Quenched from the melt with the learned potential PET-MAD, which also gave the vibrations, and relaxed with its cell in r²SCAN (our DFT code). The gap with vibrations is from one snapshot, so its difference from the gap at rest is noisy. A gap is at Γ. It passes over one filled level for every 20 anions, and up to as many empty ones that are spread over fewer than ten atoms. The optical permittivity is from r²SCAN in VASP.", "check_against_measurements": {"summary": "This method failed its check, against internal photoemission from one group on 12 channels and photoemission from seven groups on silicon. Between channels, a change in the insulator's conduction edge over the channel's valence edge was 0.68 eV off (root mean square), where 0.5 was allowed and predicting no change gives 0.70. A change of insulator was 0.69 eV off for electrons, against 0.64, and 0.87 for holes, against 0.92. Without silica, both were about twice as far off as predicting no change. Against internal photoemission, the conduction edges of insulators other than silica lay 0.5 eV too low on silicon, on average, and 0.5 eV too high on germanium. Barriers for holes were 0.7 eV too high on average, and Al₂O₃'s and HfO₂'s on silicon 0.9 to 2.3 eV too high. Nine of the alloy channels weren't compared, SiGe among them. The channel's gap, which the barrier for electrons subtracts, is unchecked, as are the density, the permittivity and the bonds.", "properties": {}}, "known_limit": "Where our DFT code holds a lanthanide's 4f shell in the core, it uses pslibrary's PAW files with an added f projector. That projector was set by agreement with VASP, so a repeat in VASP isn't wholly independent.", "caveats": ["The learned potential treated Pr as La. DFT has Pr with its 4f shell in the core, so the edges leave out any 4f levels.", "By our own rule, a cell is partly crystallised if its cations' strongest Bragg peak is over half a perfect crystal's. Glassy ones have 0.15 to 0.4 of it, and some lie between.", "The hybrid's gaps of these glasses can miss those of real films by about 2 eV either way. Silica's is 9.9 eV against a measured 8.9 (Afanas'ev and Stesmans, 2000)."], "quench_ps": 13.8, "partly_crystallised": false, "density_g_cm3": 8.622, "optical_permittivity_zz": 4.432, "gap_ev": {"r2scan": 3.766, "hse06": 4.642, "dielectric_dependent_pbe0": 5.19, "dielectric_dependent_pbe0_with_vibrations": 4.877}, "cations": {"Hf": {"anions_around": 6.25, "median_bond_angstrom": 2.122}, "Pr": {"anions_around": 7.143, "median_bond_angstrom": 2.497}}, "largest_force_left_ev_angstrom": 0.02, "structure_from_learned_potential": {"lattice_angstrom": [[11.072, 0.0, 0.0], [0.0, 11.072, 0.0], [0.0, 0.0, 11.072]], "sites_fractional": [["Hf", 0.0305, 0.837, 0.5828], ["Hf", 0.9923, 0.8353, 0.2129], ["Hf", 0.1437, 0.4818, 0.5586], ["Pr", 0.9253, 0.163, 0.0706], ["Hf", 0.8911, 0.3789, 0.7199], ["O", 0.4535, 0.2923, 0.7255], ["O", 0.5973, 0.5241, 0.6541], ["Hf", 0.5886, 0.2799, 0.8485], ["O", 0.0776, 0.5657, 0.9711], ["O", 0.9591, 0.2154, 0.6927], ["N", 0.8322, 0.4439, 0.5477], ["O", 0.679, 0.2082, 0.001], ["O", 0.5535, 0.0892, 0.8417], ["Hf", 0.1637, 0.2584, 0.3619], ["O", 0.527, 0.7438, 0.6734], ["O", 0.8703, 0.9476, 0.566], ["O", 0.4981, 0.4362, 0.1836], ["O", 0.037, 0.756, 0.7532], ["Pr", 0.2302, 0.3187, 0.0103], ["O", 0.2773, 0.5821, 0.6807], ["Pr", 0.4679, 0.8301, 0.8704], ["O", 0.5827, 0.4142, 0.9692], ["Hf", 0.3695, 0.457, 0.3089], ["O", 0.32, 0.9695, 0.8564], ["Hf", 0.8841, 0.3502, 0.3469], ["O", 0.2322, 0.3809, 0.2178], ["Hf", 0.1427, 0.6232, 0.7989], ["Hf", 0.8994, 0.5114, 0.9719], ["O", 0.4654, 0.9554, 0.4136], ["O", 0.4753, 0.441, 0.4892], ["O", 0.6141, 0.9253, 0.0387], ["O", 0.4001, 0.7344, 0.0529], ["N", 0.9985, 0.8407, 0.3918], ["O", 0.7129, 0.832, 0.8176], ["N", 0.0508, 0.6465, 0.5188], ["Hf", 0.9303, 0.0317, 0.4037], ["Hf", 0.4398, 0.6053, 0.5775], ["O", 0.5599, 0.1774, 0.2032], ["O", 0.1378, 0.8516, 0.0871], ["O", 0.7855, 0.4651, 0.11], ["Hf", 0.1286, 0.1615, 0.6382], ["O", 0.317, 0.629, 0.2376], ["O", 0.8341, 0.678, 0.014], ["O", 0.4137, 0.2168, 0.9668], ["Hf", 0.6676, 0.1603, 0.3559], ["Hf", 0.2223, 0.0041, 0.1614], ["Hf", 0.6874, 0.6558, 0.7517], ["Hf", 0.2218, 0.666, 0.0766], ["O", 0.0469, 0.3962, 0.4285], ["N", 0.0894, 0.1036, 0.4659], ["Hf", 0.4902, 0.5648, 0.0363], ["O", 0.9948, 0.0168, 0.2237], ["O", 0.6837, 0.3672, 0.3553], ["O", 0.3916, 0.9883, 0.1113], ["O", 0.5701, 0.6429, 0.8955], ["O", 0.0889, 0.6728, 0.2199], ["Hf", 0.5302, 0.0879, 0.0451], ["Hf", 0.2936, 0.9865, 0.4517], ["O", 0.8161, 0.5309, 0.8126], ["N", 0.8939, 0.983, 0.9379], ["O", 0.2032, 0.1999, 0.8141], ["O", 0.7362, 0.6999, 0.3747], ["O", 0.7871, 0.2334, 0.2156], ["O", 0.0603, 0.9908, 0.6959], ["Hf", 0.1779, 0.7089, 0.3791], ["Pr", 0.648, 0.8449, 0.4978], ["Hf", 0.8724, 0.6128, 0.4768], ["O", 0.0157, 0.2666, 0.2449], ["O", 0.3572, 0.2843, 0.3729], ["O", 0.5819, 0.2116, 0.511], ["O", 0.733, 0.996, 0.3628], ["O", 0.2746, 0.5588, 0.4489], ["N", 0.3272, 0.0932, 0.6078], ["O", 0.8812, 0.5347, 0.307], ["O", 0.482, 0.7016, 0.4364], ["O", 0.2545, 0.0999, 0.3047], ["O", 0.2355, 0.7374, 0.8977], ["Hf", 0.3941, 0.2613, 0.5476], ["Hf", 0.775, 0.8555, 0.9871], ["Hf", 0.7689, 0.6416, 0.2027], ["Pr", 0.115, 0.9271, 0.8835], ["O", 0.7171, 0.2959, 0.7205], ["O", 0.1465, 0.1196, 0.0472], ["O", 0.2564, 0.8625, 0.2985], ["O", 0.3152, 0.5166, 0.0026], ["N", 0.2161, 0.3112, 0.5614], ["O", 0.8181, 0.821, 0.1765], ["Hf", 0.65, 0.338, 0.1375], ["Hf", 0.3651, 0.127, 0.7916], ["O", 0.2099, 0.8386, 0.5282], ["Hf", 0.6536, 0.3836, 0.5424], ["O", 0.5984, 0.652, 0.161], ["Pr", 0.8317, 0.0503, 0.7415], ["Pr", 0.4677, 0.8079, 0.2436], ["O", 0.8361, 0.1941, 0.4413], ["O", 0.9261, 0.3401, 0.9174], ["O", 0.0553, 0.4699, 0.7239], ["O", 0.7899, 0.7107, 0.6089]]}, "structure_after_r2scan": {"lattice_angstrom": [[10.589, -0.008, 0.259], [-0.008, 11.345, -0.061], [0.259, -0.061, 11.193]], "sites_fractional": [["Hf", 0.9969, 0.8395, 0.5842], ["Hf", 0.9873, 0.8379, 0.2224], ["Hf", 0.133, 0.487, 0.5421], ["Pr", 0.9279, 0.1543, 0.0787], ["Hf", 0.8965, 0.3803, 0.7072], ["O", 0.4361, 0.2876, 0.7412], ["O", 0.6681, 0.5608, 0.5875], ["Hf", 0.5804, 0.277, 0.8523], ["O", 0.0851, 0.5734, 0.9641], ["O", 0.9481, 0.214, 0.7223], ["N", 0.8678, 0.4261, 0.5383], ["O", 0.688, 0.2093, 0.9969], ["O", 0.5769, 0.0871, 0.8245], ["Hf", 0.1689, 0.2445, 0.374], ["O", 0.5378, 0.7394, 0.6729], ["O", 0.8421, 0.9696, 0.567], ["O", 0.4976, 0.4434, 0.1915], ["O", 0.0386, 0.7613, 0.7539], ["Pr", 0.2147, 0.312, 0.9881], ["O", 0.2789, 0.5936, 0.6636], ["Pr", 0.4769, 0.8203, 0.8792], ["O", 0.5748, 0.4054, 0.9738], ["Hf", 0.3254, 0.4566, 0.2693], ["O", 0.3345, 0.9473, 0.8177], ["Hf", 0.8887, 0.3496, 0.3542], ["O", 0.22, 0.3361, 0.1943], ["Hf", 0.1456, 0.6315, 0.7903], ["Hf", 0.9072, 0.5046, 0.971], ["O", 0.4779, 0.9641, 0.4049], ["O", 0.4794, 0.4405, 0.5589], ["O", 0.6161, 0.9219, 0.038], ["O", 0.4037, 0.7279, 0.0516], ["N", 0.9827, 0.8548, 0.3988], ["O", 0.7187, 0.8184, 0.8289], ["N", 0.0396, 0.6455, 0.5074], ["Hf", 0.9318, 0.0504, 0.4017], ["Hf", 0.4467, 0.6173, 0.5656], ["O", 0.5529, 0.1778, 0.1995], ["O", 0.1405, 0.8538, 0.0844], ["O", 0.7784, 0.4683, 0.1072], ["Hf", 0.1202, 0.1501, 0.6489], ["O", 0.3052, 0.6402, 0.2379], ["O", 0.8519, 0.6716, 0.0225], ["O", 0.4187, 0.1981, 0.9598], ["Hf", 0.653, 0.1628, 0.3567], ["Hf", 0.2152, 0.0097, 0.167], ["Hf", 0.699, 0.659, 0.7432], ["Hf", 0.214, 0.673, 0.0724], ["O", 0.0795, 0.4104, 0.3856], ["N", 0.1007, 0.0891, 0.476], ["Hf", 0.4959, 0.563, 0.0374], ["O", 0.0092, 0.0124, 0.2232], ["O", 0.6773, 0.3709, 0.3639], ["O", 0.3888, 0.9818, 0.0975], ["O", 0.5678, 0.6222, 0.8787], ["O", 0.076, 0.6795, 0.2228], ["Hf", 0.5342, 0.086, 0.0456], ["Hf", 0.2903, 0.9876, 0.4528], ["O", 0.8182, 0.5186, 0.8157], ["N", 0.8957, 0.9803, 0.95], ["O", 0.1983, 0.1593, 0.8178], ["O", 0.7352, 0.7037, 0.3735], ["O", 0.7856, 0.2447, 0.2196], ["O", 0.0351, 0.9853, 0.7005], ["Hf", 0.1794, 0.7148, 0.3832], ["Pr", 0.6564, 0.8602, 0.487], ["Hf", 0.8517, 0.6074, 0.4803], ["O", 0.0027, 0.215, 0.294], ["O", 0.3518, 0.3242, 0.3855], ["O", 0.5617, 0.2172, 0.5111], ["O", 0.7385, 0.0099, 0.3479], ["O", 0.2794, 0.5566, 0.4392], ["N", 0.3279, 0.1016, 0.6008], ["O", 0.8718, 0.5269, 0.3121], ["O", 0.4735, 0.72, 0.4303], ["O", 0.2756, 0.1033, 0.305], ["O", 0.2464, 0.7343, 0.8934], ["Hf", 0.3799, 0.2823, 0.5612], ["Hf", 0.7842, 0.8465, 0.995], ["Hf", 0.7738, 0.6366, 0.2036], ["Pr", 0.1214, 0.9253, 0.8777], ["O", 0.7081, 0.3149, 0.7175], ["O", 0.1491, 0.1202, 0.0497], ["O", 0.2519, 0.8709, 0.2975], ["O", 0.3133, 0.5095, 0.038], ["N", 0.1843, 0.3072, 0.5703], ["O", 0.81, 0.8186, 0.1795], ["Hf", 0.6464, 0.3375, 0.1376], ["Hf", 0.3757, 0.1082, 0.7769], ["O", 0.2018, 0.8394, 0.5246], ["Hf", 0.6602, 0.3765, 0.5419], ["O", 0.601, 0.6554, 0.1557], ["Pr", 0.8143, 0.0484, 0.7597], ["Pr", 0.4671, 0.8123, 0.2364], ["O", 0.8143, 0.2038, 0.4536], ["O", 0.9825, 0.34, 0.9782], ["O", 0.0572, 0.4783, 0.725], ["O", 0.8217, 0.7391, 0.6124]]}, "run_times": ["r²SCAN and HSE06 on the channel's crystal in our DFT code (8 atoms): 41 s on 16 vCPUs (AMD EPYC).", "melt, quench and vibrations of the glass with PET-MAD, 6 runs (98 atoms): 1,016 to 1,277 s each on 4 vCPUs (Intel Xeon).", "r²SCAN relaxation of the glass in our DFT code, 6 runs (98 atoms): 283 to 910 s each on 16 vCPUs (AMD EPYC, Intel Xeon).", "levels of the glass in our DFT code, once with HSE06 and twice with dielectric-dependent PBE0, 6 runs (98 atoms): 601 to 1,090 s each on 16 vCPUs (Intel Xeon).", "melt and quench of the insulator on the channel with PET-MAD, 10 runs (226 atoms): 621 to 1,468 s each on 16 vCPUs (AMD EPYC, Intel Xeon).", "r²SCAN relaxation of the stack in our DFT code, 10 runs (226 atoms): 269 to 1,190 s each on 16 vCPUs (AMD EPYC, Intel Xeon)."]}